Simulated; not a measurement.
{"formula": "Sr2MgPd4Zn3", "space_group": "P-4m2", "property": "Bader charges", "method": {"name": "r²SCAN, with Bader's analysis of the density", "program": "our DFT code", "known_error": "In our tests on over 100 crystals, our DFT code's and VASP's mean charges of an element differed by 0.01 e in the median, and by about 0.3 e at most, in perchlorates, where our DFT code's match a calculation with all the electrons."}, "notes": ["Sites are numbered by element in the order of the structure's list, and are given only where an element's atoms differ by 0.05 e or more.", "A Bader charge is not an oxidation state: in a salt it's usually smaller, and in an alloy it also counts how the atoms share the space.", "Our own script averages the atoms' charges, and gives any maximum of the density on a bond between two like atoms of a non-metal or metalloid to those atoms.", "Electrons between the atoms, as in an electride, count as an atom's unless the density has a maximum there."], "structure": {"cell": {"a": 4.316, "c": 10.774}, "sites": [["Sr", "2g", 0, 0.5, 0.2619], ["Mg", "1a", 0, 0, 0], ["Pd", "1c", 0.5, 0.5, 0.5], ["Pd", "1d", 0, 0, 0.5], ["Pd", "2g", 0, 0.5, 0.8615], ["Zn", "1b", 0.5, 0.5, 0], ["Zn", "2g", 0, 0.5, 0.6248]], "relaxed_in": "r²SCAN", "starting_structure": "a calculated one from the Alexandria database"}, "values": {"mean_charges_e": {"Sr": 1.4, "Mg": 1.47, "Pd": -1.09, "Zn": 0.03}, "charges_of_unlike_sites_e": {"Pd1": -0.66, "Pd2": -0.67, "Pd3": -1.51, "Zn1": -0.07, "Zn2": 0.08}, "mean_basin_volumes_Å3": {"Sr": 18.9, "Mg": 7.1, "Pd": 26.1, "Zn": 17.1}}, "ground_state": {"method": "r²SCAN", "program": "our DFT code", "energy_above_hull_meV_per_atom": 22, "magnetic_order": "none"}, "run_times": {"this_property": ["Our DFT code, r²SCAN single point with Bader charges (10 atoms, 432 k-points): 38 s on 4 vCPUs (AMD EPYC)."]}}